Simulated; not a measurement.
{"formula": "La6IrPd3", "space_group": "P2_1/c", "property": "plasma frequency and Fermi velocity", "method": {"name": "r²SCAN", "program": "The DFT code and BoltzTraP2 26.3.1", "known_error": "In our tests on 28 metals, its plasma frequencies missed the measured ones by 13% in the median and were mostly too high, most of all in the magnets Fe and FeSn, at 1.7 and 2.6 times the measured."}, "notes": ["BoltzTraP2 interpolated the bands from 1947 irreducible k-points. The sums over the Fermi surface are at 300 K, without spin–orbit coupling. The plasma frequency is Drude's, unscreened. All electrons are taken to have one mean free path λ, which isn't calculated. Correlations that make electrons heavier are left out."], "values": {"plasma_frequency_eV": 1.62, "rms_fermi_velocity_1e5_m_per_s": 1.89, "resistivity_times_mean_free_path_1e-16_ohm_m2": 38.7, "lowest_plasma_frequency_eV": 1.56, "highest_plasma_frequency_eV": 1.69, "resistivity_times_mean_free_path_along_best_axis_1e-16_ohm_m2": 36.3, "resistivity_times_mean_free_path_along_worst_axis_1e-16_ohm_m2": 42.2}, "structure": {"cell": {"a": 7.132, "b": 7.786, "c": 12.913, "beta": 122.22}, "sites": [["La", "4e", 0.0856, 0.0602, 0.2437], ["La", "4e", 0.2556, 0.6842, 0.0849], ["La", "4e", 0.3923, 0.1752, 0.0727], ["Ir", "2a", 0, 0, 0], ["Pd", "2d", 0.5, 0, 0.5], ["Pd", "4e", 0.3093, 0.1078, 0.762]], "relaxed_in": "r²SCAN", "starting_structure": "a calculated one from the Alexandria database"}, "ground_state": {"method": "r²SCAN", "program": "dft", "energy_above_hull_meV_per_atom": 53, "magnetic_order": "none"}, "notes_on_the_results": {"notes": ["The plasma frequency is 1.69 eV at 13° from a, 1.62 along b and 1.56 at 13° from the normal to the ab plane, with a root mean square of 1.62. On their own k-mesh, these sums have 0.86 states per eV and atom at the Fermi level.", "The resistivity times λ is 36.3 × 10⁻¹⁶ Ω m² along b, 38.2 at 11° from [10−1] and 42.2 at 26° from [101], with a harmonic mean of 38.7."]}, "run_times": {"this_property": ["r²SCAN single point with band energies, 12 runs (20 atoms, 72 k-points): from 33 s (bands at 40 k-points) to 5.0 min (bands at 649 k-points) on 16 vCPUs (Intel Xeon), summing to 32 min.", "BoltzTraP2, band interpolation and Boltzmann transport, 5 runs (20 atoms): from 2 s (12 bands, 40 irreducible k-points) to 16 s (13 bands, 1,947 irreducible k-points) on 4 vCPUs (Intel Xeon), summing to 27 s.", "Together these used 8.6 vCPU-hours."]}}